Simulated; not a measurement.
{"series": "Permittivity and gap: rock-salt MgO with 4 M for Mg in 16 formula units, with its cations in a quasi-random order, stress-free", "what_changes": "M", "about": "These values are gathered from the members' own records, and the series may have further members that aren't given here. A pair of members is compared in the methods that have both. The methods disagree on it if two put it in opposite orders, each by more than any stated margin, and it's otherwise too close to tell if one is within that margin. Signs are counted likewise. A percentage is null where the mean size is within the margin. Agreement between methods doesn't show that they're right.", "quantities": [{"quantity": "1000 over the mean static permittivity"}, {"quantity": "the permittivity between fields of ±1 MV/cm along the most polarisable axis", "methods_and_checks": ["DFT in VASP at 0 K, in small ordered cells, from structures that the learned potential PET-MAD proposed. Each functional has its own relaxations. For such cells it has no check against measurements. A doped cell is one arrangement in one shape of cell, either of which can decide the sign of a change."], "agreement": {"margin": 1.4, "all methods": {"on_each_pair's_order": {"agree": 12, "disagree": 1, "too_close_to_tell": 2}}}}, {"quantity": "the gap, in eV", "methods_and_checks": ["DFT in VASP at 0 K, in small ordered cells, from structures that the learned potential PET-MAD proposed. Each functional has its own relaxations, but for the hybrids and any G₀W₀, which are on the r²SCAN+rVV10 structures. Of the checks against measurements that bear on such cells, HSE06 passed 1 and missed none, as the members' records say. A doped cell is one arrangement in one shape of cell, either of which can decide the sign of a change."], "agreement": {"margin": 0.02, "all methods": {"on_each_pair's_order": {"agree": 14, "disagree": 1}}, "HSE06 against r²SCAN+rVV10": {"on_each_pair's_order": {"agree": 14, "disagree": 1}, "mean_difference": 0.992, "mean_absolute_difference_as_percent_of_the_mean_size": 24.3}, "dielectric-dependent hybrid against r²SCAN+rVV10": {"on_each_pair's_order": {"agree": 14, "disagree": 1}, "mean_difference": 2.05, "mean_absolute_difference_as_percent_of_the_mean_size": 50.2}}}]}